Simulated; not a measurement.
{"reaction": "Mo(CF3)F5 → MoF5 + CF3", "what": "Loss of CF3 from pentafluoro(trifluoromethyl)molybdenum as a radical, in the gas", "ligands": {"CF3": "trifluoromethyl"}, "about": "Each species is calculated as one uncharged molecule in vacuum, in its lowest form found, whatever its form in a real solid, liquid or vapour. Molecules are chosen to fill series, and some have never been made.", "series": ["Loss of X from MoF5X as a radical, in the gas"], "method": {"program": "The DFT code, in Gaussian basis sets, with all electrons and scalar relativity (X2C).", "structures": "Shapes, conformers and spins were searched with the learned potential OrbMol-v2. The lowest few of each spin were then relaxed in PBE0-D3(BJ), which also gave the harmonic vibrations. That used x2c-TZVPPall on C and H, and the energies' basis on other atoms.", "energies": "Single points on those structures, each with a search for lower electronic states, in x2c-TZVPPall (quadruple zeta from K on) with added diffuse functions, and with no counterpoise correction. Open shells are unrestricted, and so is a singlet where that lowers it. Each species has the spin that is lowest in ωB97M-V, which is the main method. ωB97M(2) is a double hybrid. Its second-order term can fail badly for a partly filled d shell, above all in the first row.", "CCSD(T)": "On restricted Hartree–Fock orbitals, in x2c-TZVPPall, plus MP2's change on going to x2c-QZVPPall with added diffuse functions. Hf to Hg instead have cc-pwCVTZ-PP and cc-pwCVQZ-PP, with core potentials. The valence is correlated, with any shells just under it, and the rest is frozen. It isn't extrapolated to a complete basis.", "thermal_terms": "An ideal gas at 1 bar, of rigid rotors with PBE0-D3(BJ)'s unscaled harmonic vibrations. The entropy of modes under about 100 cm⁻¹ is damped by Grimme's formula. Only one conformer counts, so entropies and free energies of floppy molecules are rough. All the methods share these terms, and the spin–orbit shift.", "charges_and_bond_orders": "Intrinsic charges and spin populations come from the DFT code's own form of intrinsic atomic orbitals, and bond orders are Wiberg–Mayer indices in similar orbitals.", "spin_orbit_coupling": "Its shift is that of self-consistent two-component PBE0, in a triple-zeta basis with spin–orbit core potentials on heavy atoms. A light degenerate radical has its first-order lowering instead, and a free F, Cl or Br atom has its hydride's shift plus that lowering (an atom's from the DFT code's built-in PBE atom)."}, "check_against_measurements": "On 30 measured transition metals' bond enthalpies (nearly all to F, Cl or methyl, and none of them to Zr or Hf), ωB97M-V is off by a mean of 18 kJ/mol (4.8%), and passes the marks that were set beforehand. Its changes between like molecules are 23% off, and 47 of the 49 clear ones have the right sign. The other methods' mean errors are PBE0-D3(BJ) 3.7%, r²SCAN-D4 6.2%, ωB97M(2) 5.3%, CCSD(T) 3.8% on 25. CCSD(T)'s leaves out 1 case with a free Cu atom or opposed spins, withheld by a rule made after this check showed that such values can be far off.", "check_of_the_search": "Of 139 random reactions that were searched again, with 2.5 times the effort and other random starts, 0 of 263 species and 2 of 32 saddles came out over 4 kJ/mol lower. The largest fall in a barrier was 41 kJ/mol (13%). The reaction enthalpies moved by a mean of 0.1 kJ/mol (0.04%). That leaves out 1 whose repeat hadn't ended.", "products_less_reactants": {"enthalpy_at_298_K_kJ_per_mol": {"ωB97M-V": 82.0, "PBE0-D3(BJ)": 78.4, "r²SCAN-D4": 114.8, "ωB97M(2)": 91.0, "CCSD(T)": 89.3}, "agreement": "The 5 values agree on its sign. They span 36 kJ/mol, or 44% of ωB97M-V's.", "its_parts_kJ_per_mol": {"ωB97M-V electronic energy": 90.0, "spin–orbit shift": -1.0, "PBE0-D3(BJ) zero-point energy": -9.7, "heating to 298 K": 2.7}, "PBE0-D3(BJ)_entropy_at_298_K_J_per_mol_K": 201, "ωB97M-V_Gibbs_energy_at_1_bar_kJ_per_mol": {"298 K": 22, "500 K": -18, "700 K": -57}, "D3(BJ)_dispersion's_part_of_PBE0's_value_kJ_per_mol": 9.3}, "the_broken_bond_in_PBE0-D3(BJ)": {"ligand": "CF3", "distances_Å": {"Mo–C": 2.222}, "bond_order": 0.68, "relaxed_force_constant_N_per_m": 190, "ligand's_intrinsic_charge_e": -0.12, "ligand's_Bader_charge_e": -0.19, "electronic_energy_to_part_the_unrelaxed_fragments_kJ_per_mol": 157, "their_relaxation_afterwards_kJ_per_mol": {"the rest": -65, "the ligand": -5}}, "ceilings_on_the_rate": {"method": "A rough ceiling, as no path was searched: the equilibrium constant, times the rate at which the two products would rejoin if every collision of hard spheres 5 Å across did so, and at most kT/h. A barrier to rejoining, a change of spin or the need to line up makes the real rate lower, perhaps by powers of ten. It's the forward rate alone, in the high-pressure limit, so a small molecule at a reactor's pressure can be far slower, and a surface far faster. The rates aren't checked against measurements, and an error of 10 kJ/mol changes one 8-fold at 300 °C. The methods share their entropies, whose error can be tenfold too, and isn't in the spread.", "200 °C": {"log10_of_the_rate_per_s": {"ωB97M-V": 11.2, "PBE0-D3(BJ)": 11.5, "r²SCAN-D4": 7.5, "ωB97M(2)": 10.2, "CCSD(T)": 10.3}, "spread_across_methods_in_powers_of_ten": 4.0, "in_ωB97M-V": {"set_by": "the products' parting", "ΔH_kJ_per_mol": 80, "log10_of_the_prefactor_of_exp(−ΔH/RT)_per_s": 20.0}}, "300 °C": {"log10_of_the_rate_per_s": {"ωB97M-V": 12.7, "PBE0-D3(BJ)": 13.0, "r²SCAN-D4": 9.7, "ωB97M(2)": 11.8, "CCSD(T)": 12.0}, "spread_across_methods_in_powers_of_ten": 3.3, "in_ωB97M-V": {"set_by": "the products' parting", "ΔH_kJ_per_mol": 79, "log10_of_the_prefactor_of_exp(−ΔH/RT)_per_s": 19.8}}, "400 °C": {"log10_of_the_rate_per_s": {"ωB97M-V": 13.1, "PBE0-D3(BJ)": 13.1, "r²SCAN-D4": 11.2, "ωB97M(2)": 13.0, "CCSD(T)": 13.1}, "spread_across_methods_in_powers_of_ten": 2.0, "at the cap that kT/h sets": ["ωB97M-V", "PBE0-D3(BJ)"]}}, "species": [{"species": "Mo(CF3)F5", "name": "pentafluoro(trifluoromethyl)molybdenum", "formula": "CF8Mo", "spin": "singlet", "starts_relaxed": {"by the learned potential": 16, "by DFT, until clearly higher": 3}, "in_PBE0-D3(BJ)": {"bonds_to_the_centre": [{"ligand": "CF3", "count": 1, "distances_Å": {"Mo–C": 2.222}, "bond_order": 0.68, "relaxed_force_constant_N_per_m": 190, "ligand's_intrinsic_charge_e": -0.12}, {"ligand": "F", "count": 4, "distances_Å": {"Mo–F": 1.828}, "bond_order": 0.81, "relaxed_force_constant_N_per_m": 406, "ligand's_intrinsic_charge_e": -0.41}, {"ligand": "F", "count": 1, "distances_Å": {"Mo–F": 1.812}, "bond_order": 0.86, "relaxed_force_constant_N_per_m": 463, "ligand's_intrinsic_charge_e": -0.38}], "angles_degrees": {"C–Mo–F": [74, 78, 131, 132], "F–Mo–F": [81, 83, 87, 91, 129, 130, 141]}, "centre's_charge_e": {"intrinsic": 2.13, "Bader": 2.96}, "dipole_moment_D": 0.09, "highest_filled_level_eV": -9.77, "orbital_gap_eV": 4.52, "zero_point_energy_kJ_per_mol": 71.0, "entropy_at_298_K_J_per_mol_K": 427, "strongest_harmonic_infrared_bands_[cm⁻¹,km/mol]": [[740, 222], [751, 243], [1106, 450], [1202, 264], [1243, 263]], "atoms_Å": "Mo 0.000 0.000 0.000; F 1.600 -1.601 -1.975; C 1.551 -1.444 -0.669; F 1.284 -2.618 -0.105; F 2.731 -1.004 -0.246; F 0.721 0.857 -1.445; F 0.133 1.684 0.693; F 0.808 -0.586 1.512; F -1.592 -0.256 0.856; F -0.882 -0.943 -1.294"}}, {"species": "MoF5", "name": "molybdenum pentafluoride", "formula": "F5Mo", "spin": "doublet", "⟨S²⟩_in_ωB97M-V": 0.752, "starts_relaxed": {"by the learned potential": 16, "by DFT, until clearly higher": 6}, "in_PBE0-D3(BJ)": {"bonds_to_the_centre": [{"ligand": "F", "count": 2, "distances_Å": {"Mo–F": 1.809}, "bond_order": 0.88, "relaxed_force_constant_N_per_m": 308, "ligand's_intrinsic_charge_e": -0.41}, {"ligand": "F", "count": 2, "distances_Å": {"Mo–F": 1.863}, "bond_order": 0.75, "relaxed_force_constant_N_per_m": 431, "ligand's_intrinsic_charge_e": -0.48}, {"ligand": "F", "count": 1, "distances_Å": {"Mo–F": 1.789}, "bond_order": 0.9, "relaxed_force_constant_N_per_m": 513, "ligand's_intrinsic_charge_e": -0.38}], "angles_degrees": {"F–Mo–F": [89, 90, 91, 111, 124, 178]}, "centre's_charge_e": {"intrinsic": 2.16, "Bader": 2.9}, "centre's_intrinsic_spin_population": 0.84, "dipole_moment_D": 0.72, "highest_filled_level_eV": -8.03, "orbital_gap_eV": 3.21, "zero_point_energy_kJ_per_mol": 29.0, "entropy_at_298_K_J_per_mol_K": 363, "strongest_harmonic_infrared_bands_[cm⁻¹,km/mol]": [[218, 48], [236, 8], [660, 242], [703, 349], [776, 226]], "atoms_Å": "Mo 0.000 0.000 0.000; F -1.335 -0.711 -0.993; F 1.244 -0.888 -1.066; F 0.786 1.570 -0.342; F -1.269 0.837 1.077; F 0.437 -1.081 1.383"}}, {"species": "CF3", "name": "trifluoromethyl radical", "formula": "CF3", "smiles": "F[C](F)F", "spin": "doublet", "⟨S²⟩_in_ωB97M-V": 0.752}], "run_times": ["search over shapes, conformers and spins, with the learned potential OrbMol-v2, 3 runs (4 to 10 atoms): 13 to 33 s each on 4 vCPUs (AMD EPYC, Intel Xeon).", "PBE0-D3(BJ) relaxations and vibrations, in the DFT code (10 atoms): 364 s on 8 vCPUs (AMD EPYC).", "single points in four functionals, with PBE0's charges and bond orders, in the DFT code (10 atoms): 62 s on 8 vCPUs (AMD EPYC).", "PBE0-D3(BJ) relaxations and vibrations, in the DFT code, 2 runs (4 to 6 atoms): 25 to 1,062 s each on 4 vCPUs (AMD EPYC).", "single points in four functionals, with PBE0's charges and bond orders, in the DFT code, 2 runs (4 to 6 atoms): 10 to 83 s each on 4 vCPUs (AMD EPYC).", "PBE0 single points without and with spin–orbit coupling, in the DFT code, 3 runs (4 to 10 atoms): 5 to 39 s each on 4 vCPUs (AMD EPYC).", "CCSD(T) in a triple-zeta basis, and MP2 in a quadruple-zeta one, in the DFT code (10 atoms): 271 s on 16 vCPUs (AMD EPYC).", "CCSD(T) in a triple-zeta basis, and MP2 in a quadruple-zeta one, in the DFT code (6 atoms): 428 s on 8 vCPUs (AMD EPYC).", "CCSD(T) in a triple-zeta basis, and MP2 in a quadruple-zeta one, in the DFT code (4 atoms): 17 s on 4 vCPUs (AMD EPYC).", "PBE0-D3(BJ) single points of the two unrelaxed fragments, in the DFT code (6 atoms): 11 s on 4 vCPUs (AMD EPYC)."]}